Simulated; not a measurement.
{"formula": "CaTi2O4", "space_group": "Cmcm", "property": "surface energy and band edges", "of": {"face": "(1 0 0)", "termination": "CaTi2O4, with CaTi2O4 at 1.55 Å beneath it as cut"}, "method": {"name": "r²SCAN+U (U = 1.4 eV on Ti) on a slab", "program": "dft", "known_error": "We haven't tested such a face's values against measurement."}, "notes": ["The slab was started in the crystal's magnetic order, and no other was tried at the face.", "The surface stress is rough: in our test on one face of a metal, it went from 0.8 to 1.9 N/m with the mesh and the thickness.", "The moments are sizes, for each element's outermost atoms, however deep those lie. Each is within a sphere whose radius is about 0.4 of its atom's shortest bond, so a change in that bond at the face changes the value by that alone.", "The cut breaks 16.0 Ti–O (2.13 to 2.15 Å) and 12.0 Ca–O (2.33 to 2.39 Å) bonds per nm², for the two new faces together.", "The remaining notes are on the crystal's structure and ground state.", "r²SCAN+U can choose the wrong magnetic order, or give one to a crystal that really has none.", "A U can give moments to a compound with one d electron that really has none, as it does the metal SrVO₃, and VO₂, whose ions really pair."], "caution": "Some of these results are doubtful; see the notes after them.", "structure": {"cell": {"a": 3.094, "b": 10.024, "c": 9.987}, "sites": [["Ca", "4c", 0, 0.1142, 0.25], ["Ti", "8f", 0, 0.368, 0.0678], ["O", "4a", 0, 0, 0], ["O", "4c", 0, 0.4408, 0.25], ["O", "8f", 0, 0.2722, 0.6072]], "relaxed_in": "r²SCAN+U (U = 1.4 eV on Ti)", "starting_structure": "a measured one from the Crystallography Open Database", "slab": {"atoms": 196, "thickness_A": 10.8, "surface_cell": {"a": 9.99, "b": 20.05, "gamma": 90.0}}}, "values": {"surface_energy_J_per_m2": 1.74, "ionisation_energy_eV": null, "electron_affinity_eV": null, "highest_filled_level_of_the_slab_below_the_vacuum_eV": 3.05, "tensile_surface_stress_averaged_over_directions_N_per_m": -0.2, "outer_atoms_move_out_from_slab_middle_A": {"Ti": -0.21, "O": {"least": -0.2, "greatest": 0.57}, "Ca": 0.02}, "moment_within_spheres_of_topmost_atoms_μB": {"Ti": 0.54}, "their_moment_within_spheres_in_the_crystal_μB": {"Ti": 0.64}}, "ground_state": {"method": "r²SCAN+U", "program": "dft", "energy_above_hull_meV_per_atom": 0, "magnetic_order": "antiferromagnetic"}, "notes_on_the_results": {"notes": ["Relaxing moves O atoms by up to 1.2 Å, so the values are of a face that has rearranged, and may no longer end as it was cut.", "A thicker slab gave no result, so no band edges are given, and its other values are from one thin slab alone. A run needed more time or memory than it was given.", "In the slab, the orbitals that have a U started from the crystal's own filling. The free atoms were slightly shaken. Some or all of the outer Ti ions ended in another filling than the crystal's. The outer ions' other fillings weren't searched, and one may lie lower.", "The slab is bare and stoichiometric. A learned potential (PET-OMat) chose its cut and starting positions, from which r²SCAN+U relaxed it. A reconstruction may have been missed.", "The remaining notes are on the crystal's structure and ground state.", "Only estimates put some other structures of this formula higher, so one may still be lower. They rest on stored DFT results in the DFT code's r²SCAN+U+rVV10, shifted by a fit to the scale of the DFT code's r²SCAN+U. Only the shift depends on structures that a learned potential relaxed.", "The lowest calculated mixture of competing phases rests on the fitted energy of Ti, with which that metal's compounds are usually off by 0.1 eV for each of its atoms, and seldom by over 0.3. Alloys and other metal-rich compounds of Ti are left out in r²SCAN+U, and one of them might lower the mixture."]}, "run_times": {"this_property": ["The learned potential PET-OMat, first guess at the structure, which DFT may not use (28 atoms): 10 s on 4 vCPUs (AMD EPYC).", "The learned potential PET-OMat, screening and relaxations of candidate slabs, 4 runs: from 28 s (at most 96 atoms, 1 face) to 5.9 min (at most 200 atoms, 6 faces) on 16 vCPUs, summing to 12 min.", "r²SCAN+U relaxation in a fixed cell, 6 runs (spin-polarised): from 3.4 min (28 atoms, 48 k-points, 4 steps) to 2.1 h (84 atoms, 20 k-points, cell with vacuum, 9 steps) on 16 vCPUs (AMD EPYC), summing to 2.7 h.", "r²SCAN+U relaxation in a fixed cell, 3 runs (spin-polarised, cell with vacuum): from 34 min (140 atoms, 6 k-points, 5 steps) to 4.9 h (56 atoms, 12 k-points, 15 steps) on 32 vCPUs (AMD EPYC), summing to 6.6 h.", "r²SCAN+U single point, 11 runs (spin-polarised): from 19 s (28 atoms, 48 k-points) to 82 min (84 atoms, 30 k-points, cell with vacuum) on 16 vCPUs, summing to 2.1 h.", "r²SCAN+U single point, 2 runs (spin-polarised, cell with vacuum): 11 min (140 atoms, 9 k-points) and 37 min (196 atoms, 6 k-points) on 32 vCPUs.", "r²SCAN+U single point with band energies, 2 runs (spin-polarised, cell with vacuum): 38 min (84 atoms, 30 k-points, bands at 29 k-points) and 42 min (140 atoms, 9 k-points, bands at 17 k-points) on 32 vCPUs.", "r²SCAN+U single point with band energies (28 atoms, 24 k-points, bands at 1 k-point, spin-polarised): 34 s on 4 vCPUs (AMD EPYC).", "HSE06 single point with band energies (28 atoms, 24 k-points, bands at 1 k-point, spin-polarised): 5.9 min on 16 vCPUs (AMD EPYC).", "HSE06 single point, with its SCF unconverged, 2 runs (84 atoms, 4 k-points, spin-polarised, cell with vacuum): 12 to 17 min each on 32 vCPUs (AMD EPYC).", "HSE06 single point, with its SCF unconverged, 2 runs (56 atoms, 12 k-points, spin-polarised, cell with vacuum): 9.8 to 19 min each on 16 vCPUs (AMD EPYC).", "r²SCAN+U relaxation in a fixed cell, with its SCF unconverged (56 atoms, 12 k-points, spin-polarised, cell with vacuum): 11 min on 16 vCPUs (AMD EPYC).", "r²SCAN+U relaxation in a fixed cell, out of memory (308 atoms, 6 k-points, spin-polarised, cell with vacuum): 5.5 min on 32 vCPUs (Intel Xeon).", "Together these used 390 vCPU-hours.", "These runs were for 3 cuts of its faces together."]}}